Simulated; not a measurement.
{"formula": "Li5UO5", "space_group": "C2/m", "property": "magnetic ordering temperature, exchange couplings and magnons", "method": {"name": "r²SCAN+U (U = 1 eV on uranium) fit to collinear orders' energies, with a classical Monte Carlo", "program": "The DFT code and UppASD 6.0.2", "known_error": "Our tests had too few crystals with such spins to give its error."}, "notes": ["These values belong to the calculated collinear order, which may well not be the real one, and another order would have others.", "The couplings are from the energies of collinear orders, with the relaxed crystal held. 10 runs were made, in cells of up to 22 atoms. The k-meshes have 36 to 48 points.", "The Curie–Weiss temperature is much rougher than an ordering temperature, and can have the wrong sign where couplings compete.", "With the same couplings, quantum spins S would have mean-field and Curie–Weiss temperatures (S + 1)/S times as large as these classical ones.", "With a U the couplings and magnons may still be too strong. Classical spins order too low, which can hide that in the temperature.", "The remaining notes are on the crystal's structure and ground state.", "The ground state's moments on uranium are the spins alone, without the orbital moments that spin–orbit coupling brings. The real moments on uranium, and their order, may be quite different, or they may vanish.", "In our tests on UO₂, CeO₂ and CeF₃, the gap in r²SCAN+U was about 1 to 3 eV too narrow (against the measured gaps in Chen and Kaltsoyannis, J. Phys. Chem. C 126, 11426, 2022; Lukens et al., Chemical Science, 2023; and Itoh et al., Journal of Luminescence, 2009).", "With spin–orbit coupling a gap in r²SCAN+U is usually too narrow, so it needn't be nearer the real one than the gap without.", "r²SCAN+U can choose the wrong magnetic order, or give one to a crystal that really has none."], "caution": "Some of these results are doubtful; see the notes after them.", "structure": {"cell": {"a": 10.051, "b": 4.341, "c": 6.04, "beta": 110.93}, "sites": [["Li", "2a", 0, 0, 0], ["Li", "4i", 0.2823, 0, 0.1553], ["Li", "4i", 0.3104, 0, 0.6401], ["U", "2c", 0, 0, 0.5], ["O", "2d", 0, 0.5, 0.5], ["O", "4i", 0.1485, 0, 0.3173], ["O", "4i", 0.1716, 0, 0.8233]], "relaxed_in": "r²SCAN+U (U = 1 eV on uranium)", "starting_structure": "a calculated one from the Alexandria database"}, "values": {"neel_temperature_K": null}, "ground_state": {"method": "r²SCAN+U", "program": "dft", "energy_above_hull_meV_per_atom": 12, "magnetic_order": "antiferromagnetic"}, "notes_on_the_results": {"notes": ["Because of the f moments of U, none of the figures below is given as a value.", "They are fitted to E = −Σ J e·e over pairs of unit vectors, so a positive J favours parallel spins. There are 5 couplings, out to 7.4 Å, which take in those of longer bonds. They have as many terms as there are energies, so nothing tests the fit. The spins are U 1.0 μB, by the orders' net moments. Spin–orbit coupling is left out, and the functional describes the f moments of U badly, so what follows may be far from the truth.", "The chief couplings in meV, each with the first atom's number of such neighbours and how their spins lie: U–U −1.75 (2 at 4.34 Å, opposed), +0.05 (4 at 5.47 Å, half opposed), −0.03 (2 at 6.04 Å, parallel), 0.00 (4 at 6.69 Å, half opposed), 0.00 (4 at 7.44 Å, opposed).", "All of one atom's couplings add up to: U +3.44 meV. In such a sum each counts as positive where it favours this order. In the model, parallel spins lie 3.4 meV per spin above this order, with the structure held.", "Cooled in UppASD, the model ends in a spiral or canted state, 0.05 meV per spin below this order. That gain is 2.8% of the cooled state's energy. In that state the U–U pairs at 5.47 Å that are opposed in this order have a mean cosine of −0.78, and the U–U pairs at 6.04 Å that are parallel in this order have a mean cosine of −1.00.", "In a classical Monte Carlo (UppASD) the cooled state orders at 1.8 K, against 14 K in mean field. That state isn't the collinear order that was calculated. In one direction its order has next to no stiffness, since its layers or chains are hardly coupled or since couplings cancel, and a lone layer or chain of such spins never quite orders. So the Monte Carlo's figure is only an estimate: the temperature at which the order spreads across the finite sample that was simulated, or across one of its layers. Whether and where the real crystal orders would depend on its anisotropy and on quantum fluctuations, which are left out. The Curie–Weiss temperature is −13 K for these classical spins."]}, "run_times": {"this_property": ["r²SCAN+U single point, 4 runs (22 atoms, spin-polarised): from 12 s (45 k-points) to 17 s (48 k-points) on 16 vCPUs, summing to 56 s.", "r²SCAN+U single point, 6 runs (22 atoms, 36 k-points, spin-polarised): 22 to 31 s each on 4 vCPUs (Intel Xeon), summing to 2.7 min.", "UppASD, classical Heisenberg Monte Carlo temperature scan with the model's ground state (2 spins and 16 couplings per cell, supercells of some thousands of spins): 6.0 min on 16 vCPUs (AMD EPYC).", "Together these used 2.0 vCPU-hours."]}}